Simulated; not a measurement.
{"material": "amorphous SiO₂/largely crystalline HfO₂ with an oxide layer of 50% La and 50% Lu, at 10.9×10¹⁴ cations/cm²", "family": "thinner and thicker dipole layers between amorphous silica and largely crystalline hafnia", "design": {"dopant": "La", "codopant": "Lu", "share": 50, "cations": 12}, "added_cations_1e14_per_cm2": {"La": 5.44, "Lu": 5.44}, "method": "Learned potentials made this structure. NEP89 quenched the two films, and PET-MAD relaxed them, and then, with every mass set to 25 u, melted the middle of the stack at 5000 K, held it at 3200 K for 4.5 ps, cooled it to 1400 K in 9 ps and then to 100 K, and relaxed it. r²SCAN at 500 eV (PAW, Γ point, dipole correction) then relaxed it for up to 12 steps, towards 0.12 eV/Å. Atoms tagged 0 stayed where the potentials put them, and those tagged 2 moved as one body. The undoped stacks' and crystalline oxides' values were calculated beforehand in the DFT code, with the same PAW files. A threshold shift is the vacuum step of a blank, which is the same stack with a layer of HfO₂, less this stack's. The blank's layer has as many cations as this one. What HSE06 adds to the blank is taken from a blank with eight. No cell was tested for whether bonds still join the silica to the hafnia.", "check_against_measurements": "At this dose the method failed its check. With La, Al and Y, mean shifts from the blank were 0.37 V off, where predicting no shift gives 0.29, though the three came out in the measured order. From the stack with no layer, which wasn't the check's zero, they were 0.20 V off. The measured values were interpolated or scaled from other doses, and the other elements and quantities are unchecked at this one. Measured with La alone, in other stacks: −55 mV for each 10¹⁴/cm² (Suarez-Segovia et al., IEEE Electron Device Letters), and −0.35 V from a cap of unknown dose (Sato et al., VLSI Symposium 2008). No measured shift was compared for Lu.", "limits": "There is no silicon channel, gate metal or fixed charge, and the layer was put at the interface by hand. The potentials have no explicit long-range electrostatics. PET-MAD's energies favour large dipoles more than r²SCAN's do, so it probably exaggerates differences between layers. The slab's free faces can set its gap. The melt's height is fixed by an assumed volume for each oxide, which the added thickness mostly repeats.", "note": "This is one small glass. Its step scatters from glass to glass by 0.6 to 1.2 V, depending on the layer, so only the mean of many is a prediction. A state's shares are as the DFT code divides it among the atoms, and another division would give other shares.", "zero_of_the_shifts": "The blank only adds HfO₂ to HfO₂, which should shift nothing, yet its vacuum step lies 0.41 ± 0.05 V from that of the stack with no layer, for an unknown cause. So the zero of these shifts is unsure by about that much, and those from the blank were mostly more negative than the measured ones.", "threshold_shift_of_all_cells_V": {"mean": -0.626, "standard_error": 0.07, "cells": 127, "mean_from_the_stack_with_no_layer": -0.213}, "r2SCAN": {"vacuum_step_hafnia_less_silica_eV": -1.355, "slab_gap_eV": 4.316, "highest_filled_state_shares": {"O": 0.95, "Si": 0.0, "Hf": 0.05, "Lu": 0.0, "La": 0.0}, "lowest_empty_state_shares": {"O": 0.42, "Si": 0.0, "Hf": 0.55, "Lu": 0.02, "La": 0.01}, "threshold_shift_V": -0.4, "largest_force_left_eV_per_angstrom": 0.116, "dopants": {"La": {"effective_coordination_number": 5.36, "oxygen_bond_angstrom": 2.42, "share_of_its_oxygens_on_Si": 0.58, "share_of_its_oxygens_on_Hf": 0.27}, "Lu": {"effective_coordination_number": 5.78, "oxygen_bond_angstrom": 2.216, "share_of_its_oxygens_on_Si": 0.41, "share_of_its_oxygens_on_Hf": 0.48}}, "Si_O_Si_bridges": 39, "oxygens_on_one_Si": 18, "O_O_bonds": 0}, "structure_from_the_learned_potentials": {"cell_angstrom": [10.5, 10.5, 30.0], "elements": "O O O O O O O O O Si O O Si Si O Si Si Si O O O O O O O Si O O O O O Si O O O O O O O O O O Si Si Si O Si O O O Si O O O Si Si O O Si Si Si O Si O Si Si O O Si O Si Si O Hf O O Hf Hf Hf O O Hf Hf O O O O Hf O O O O Hf Hf Hf Hf Hf O O O O Hf Hf O O O Hf O Hf O O O Hf Hf O O Hf O O Hf O Hf O O O Hf Hf O O O O O O Hf O O O O O O O O O O O O Lu Lu Lu O O O O O O La O La Lu La O O La O Lu O O Lu La La O O O O", "tags": "011011101101010001010010001001110010000111001101111111010001000001001111211122121221111211221111112221122222122211212222221212211111221222121111111111111111111111111111111111", "positions_angstrom": [[2.528, 2.356, 7.588], [2.648, 8.507, 10.486], [0.715, 1.358, 12.533], [9.384, 2.866, 5.315], [0.973, 3.913, 12.24], [9.36, 2.718, 11.247], [6.486, 8.334, 15.43], [5.701, 1.542, 7.973], [5.539, 2.114, 10.703], [1.562, 7.561, 9.724], [9.777, 0.232, 5.585], [1.598, 6.07, 10.252], [1.121, 2.605, 8.362], [7.631, 8.876, 16.427], [4.651, 5.591, 5.045], [5.046, 5.304, 8.199], [5.757, 1.38, 6.36], [9.144, 8.779, 9.376], [10.267, 6.33, 7.4], [8.937, 9.453, 15.705], [6.161, 8.542, 7.703], [0.676, 4.146, 8.205], [7.728, 7.686, 12.443], [8.3, 8.687, 6.033], [2.06, 7.514, 8.186], [2.782, 2.344, 5.969], [4.332, 4.347, 11.627], [6.246, 7.569, 5.26], [6.214, 5.723, 7.168], [8.544, 9.608, 10.652], [0.07, 8.149, 9.818], [8.329, 3.668, 10.398], [2.756, 3.814, 5.281], [6.211, 10.37, 5.886], [7.657, 2.659, 9.327], [10.495, 1.789, 7.52], [9.468, 9.701, 8.039], [2.093, 6.323, 5.876], [4.251, 1.66, 5.747], [6.127, 8.662, 10.496], [1.154, 2.29, 9.98], [8.019, 7.594, 9.105], [6.706, 8.83, 6.206], [8.045, 3.649, 5.901], [2.78, 8.518, 12.104], [5.683, 2.888, 13.313], [3.29, 5.213, 5.864], [3.506, 7.88, 15.171], [7.876, 7.774, 17.592], [5.263, 6.565, 9.239], [0.843, 1.381, 14.194], [5.425, 3.966, 8.985], [6.83, 10.179, 12.65], [7.112, 4.091, 11.461], [1.117, 7.121, 6.915], [5.555, 3.373, 11.776], [1.428, 1.684, 5.32], [7.371, 4.934, 5.073], [9.78, 4.975, 8.167], [0.494, 2.575, 11.459], [6.162, 5.963, 5.562], [6.855, 2.518, 5.925], [9.676, 9.382, 6.468], [8.59, 4.231, 7.341], [10.389, 1.69, 5.889], [6.368, 7.804, 9.134], [3.717, 4.89, 7.394], [0.492, 8.458, 6.223], [7.311, 9.016, 11.615], [9.129, 4.896, 9.697], [6.047, 2.502, 9.197], [3.66, 6.643, 14.176], [3.663, 8.887, 24.955], [3.808, 3.881, 18.824], [8.781, 2.877, 17.846], [8.794, 3.972, 13.858], [1.914, 2.487, 24.525], [1.914, 7.736, 24.522], [1.928, 6.401, 17.625], [7.166, 6.446, 24.891], [3.716, 2.411, 20.247], [3.663, 5.072, 23.424], [5.414, 7.735, 24.523], [1.97, 10.259, 19.172], [6.592, 2.857, 20.018], [0.414, 10.34, 21.262], [7.112, 5.675, 21.272], [0.167, 10.322, 23.424], [8.735, 5.317, 19.04], [3.374, 7.61, 18.202], [0.162, 3.637, 24.948], [5.413, 9.202, 23.135], [1.984, 1.19, 20.798], [5.531, 1.448, 20.857], [5.252, 6.491, 20.789], [0.123, 9.302, 19.634], [7.196, 4.005, 18.439], [8.859, 8.229, 20.314], [0.165, 6.448, 24.891], [3.665, 1.197, 24.897], [1.914, 3.951, 23.133], [7.378, 9.514, 19.499], [3.917, 9.275, 19.366], [8.916, 9.206, 23.131], [1.916, 1.224, 22.943], [8.917, 6.477, 22.937], [8.914, 2.485, 24.518], [0.165, 8.889, 24.949], [0.455, 3.11, 18.138], [7.161, 3.635, 24.944], [5.411, 1.223, 22.937], [7.165, 1.196, 24.888], [8.946, 6.294, 20.775], [2.003, 6.281, 20.843], [5.414, 6.474, 22.939], [7.079, 10.08, 17.42], [5.412, 2.486, 24.518], [8.913, 3.954, 23.13], [8.92, 1.226, 22.935], [0.163, 5.071, 23.423], [1.916, 6.473, 22.939], [7.164, 10.319, 23.422], [0.826, 2.534, 19.985], [3.664, 3.638, 24.95], [2.049, 5.018, 19.167], [7.163, 5.071, 23.422], [3.664, 10.32, 23.428], [0.175, 5.428, 21.326], [9.176, 10.284, 18.755], [5.815, 8.122, 19.61], [3.716, 5.165, 21.243], [3.734, 0.006, 21.215], [1.917, 9.2, 23.131], [8.915, 7.738, 24.519], [7.054, 10.48, 21.226], [3.664, 6.446, 24.894], [0.164, 1.196, 24.894], [5.412, 3.952, 23.128], [4.016, 10.0, 17.432], [7.164, 8.887, 24.948], [0.509, 7.546, 16.835], [7.012, 1.329, 15.524], [0.896, 7.394, 19.526], [1.645, 2.712, 14.709], [5.38, 5.33, 19.089], [0.46, 4.768, 16.829], [0.236, 4.48, 14.455], [9.186, 6.156, 16.995], [5.543, 1.058, 17.135], [2.573, 2.732, 17.648], [9.523, 6.347, 14.825], [3.481, 5.226, 16.937], [4.111, 1.297, 15.538], [9.806, 1.484, 14.724], [7.202, 5.21, 16.727], [3.938, 3.558, 15.205], [3.51, 9.809, 12.641], [7.875, 1.818, 13.429], [2.376, 0.693, 16.785], [0.315, 8.392, 14.656], [5.008, 5.793, 14.553], [5.527, 0.237, 19.262], [5.333, 6.794, 16.991], [0.406, 1.385, 17.249], [8.889, 0.968, 16.702], [5.345, 3.147, 17.583], [1.363, 8.068, 12.716], [2.538, 5.3, 11.839], [7.448, 5.825, 13.725], [4.98, 9.942, 14.229], [3.735, 7.16, 12.585], [2.403, 5.546, 14.122], [1.5, 0.056, 14.864], [3.506, 7.709, 20.8]]}, "structure_after_r2SCAN": {"cell_angstrom": [10.5, 10.5, 30.0], "elements": "O O O O O O O O O Si O O Si Si O Si Si Si O O O O O O O Si O O O O O Si O O O O O O O O O O Si Si Si O Si O O O Si O O O Si Si O O Si Si Si O Si O Si Si O O Si O Si Si O Hf O O Hf Hf Hf O O Hf Hf O O O O Hf O O O O Hf Hf Hf Hf Hf O O O O Hf Hf O O O Hf O Hf O O O Hf Hf O O Hf O O Hf O Hf O O O Hf Hf O O O O O O Hf O O O O O O O O O O O O Lu Lu Lu O O O O O O La O La Lu La O O La O Lu O O Lu La La O O O O", "tags": "011011101101010001010010001001110010000111001101111111010001000001001111211122121221111211221111112221122222122211212222221212211111221222121111111111111111111111111111111111", "positions_angstrom": [[2.528, 2.356, 7.588], [2.749, 8.402, 10.452], [0.863, 1.314, 12.487], [9.384, 2.866, 5.315], [1.049, 3.885, 12.227], [9.449, 2.68, 11.201], [6.884, 8.332, 15.309], [5.701, 1.542, 7.973], [5.558, 2.099, 10.69], [1.599, 7.49, 9.726], [9.777, 0.232, 5.585], [1.665, 5.976, 10.193], [1.121, 2.605, 8.362], [8.097, 8.873, 16.232], [4.651, 5.591, 5.045], [5.046, 5.304, 8.199], [5.757, 1.38, 6.36], [9.197, 8.761, 9.37], [10.267, 6.33, 7.4], [9.387, 9.466, 15.471], [6.161, 8.542, 7.703], [0.676, 4.146, 8.205], [7.808, 7.7, 12.32], [8.3, 8.687, 6.033], [2.06, 7.514, 8.186], [2.782, 2.344, 5.969], [4.394, 4.251, 11.822], [6.246, 7.569, 5.26], [6.214, 5.723, 7.168], [8.613, 9.644, 10.612], [0.099, 8.114, 9.833], [8.376, 3.628, 10.384], [2.756, 3.814, 5.281], [6.211, 10.37, 5.886], [7.68, 2.635, 9.314], [10.495, 1.789, 7.52], [9.468, 9.701, 8.039], [2.093, 6.323, 5.876], [4.251, 1.66, 5.747], [6.165, 8.714, 10.466], [1.227, 2.27, 9.962], [8.045, 7.593, 9.102], [6.706, 8.83, 6.206], [8.045, 3.649, 5.901], [2.982, 8.327, 12.045], [5.909, 2.734, 13.302], [3.29, 5.213, 5.864], [3.647, 7.788, 15.11], [8.384, 7.763, 17.387], [5.289, 6.566, 9.242], [1.204, 1.401, 14.127], [5.437, 3.969, 8.985], [6.926, 10.2, 12.614], [7.174, 4.054, 11.446], [1.117, 7.121, 6.915], [5.664, 3.304, 11.808], [1.428, 1.684, 5.32], [7.371, 4.934, 5.073], [9.78, 4.975, 8.167], [0.582, 2.55, 11.434], [6.162, 5.963, 5.562], [6.855, 2.518, 5.925], [9.676, 9.382, 6.468], [8.59, 4.231, 7.341], [10.389, 1.69, 5.889], [6.39, 7.809, 9.131], [3.717, 4.89, 7.394], [0.492, 8.458, 6.223], [7.38, 9.052, 11.553], [9.142, 4.883, 9.695], [6.063, 2.501, 9.194], [3.972, 6.555, 14.129], [4.289, 8.786, 24.828], [4.361, 3.796, 18.732], [9.333, 2.826, 17.815], [8.963, 4.001, 13.728], [2.54, 2.386, 24.398], [2.541, 7.635, 24.395], [2.454, 6.302, 17.522], [7.792, 6.346, 24.764], [4.291, 2.301, 20.138], [4.289, 4.971, 23.297], [6.04, 7.634, 24.396], [2.536, 10.192, 19.035], [7.168, 2.775, 19.956], [1.016, 10.222, 21.144], [7.735, 5.596, 21.153], [0.794, 10.221, 23.297], [9.289, 5.263, 18.942], [3.886, 7.485, 18.15], [0.788, 3.536, 24.821], [6.039, 9.101, 23.008], [2.581, 1.099, 20.678], [6.122, 1.337, 20.733], [5.864, 6.406, 20.672], [0.681, 9.224, 19.508], [7.731, 3.928, 18.367], [9.413, 8.148, 20.162], [0.791, 6.347, 24.764], [4.292, 1.096, 24.77], [2.541, 3.85, 23.006], [7.938, 9.427, 19.33], [4.487, 9.174, 19.256], [9.543, 9.105, 23.004], [2.543, 1.124, 22.816], [9.544, 6.376, 22.81], [9.54, 2.384, 24.391], [0.791, 8.788, 24.822], [1.0, 3.059, 18.103], [7.788, 3.535, 24.817], [6.037, 1.122, 22.81], [7.792, 1.095, 24.761], [9.57, 6.225, 20.658], [2.607, 6.197, 20.727], [6.04, 6.373, 22.812], [7.614, 10.06, 17.278], [6.039, 2.385, 24.391], [9.54, 3.853, 23.003], [9.546, 1.125, 22.808], [0.79, 4.97, 23.296], [2.543, 6.372, 22.812], [7.791, 10.218, 23.295], [1.404, 2.45, 19.934], [4.29, 3.538, 24.823], [2.577, 4.924, 19.064], [7.79, 4.97, 23.296], [4.29, 10.22, 23.301], [0.787, 5.329, 21.216], [9.733, 10.206, 18.623], [6.383, 8.017, 19.434], [4.327, 5.07, 21.109], [4.328, -0.106, 21.096], [2.543, 9.099, 23.004], [9.542, 7.637, 24.392], [7.642, 10.37, 21.086], [4.29, 6.345, 24.768], [0.791, 1.096, 24.767], [6.038, 3.851, 23.001], [4.551, 9.851, 17.303], [7.791, 8.786, 24.821], [0.986, 7.495, 16.846], [7.526, 1.421, 15.544], [1.452, 7.326, 19.49], [2.145, 2.67, 14.492], [5.955, 5.246, 18.995], [0.941, 4.685, 16.762], [0.429, 4.262, 14.449], [9.675, 6.111, 16.934], [6.022, 1.005, 17.018], [3.112, 2.635, 17.57], [9.962, 6.27, 14.778], [4.016, 5.128, 16.884], [4.527, 1.192, 15.457], [10.254, 1.85, 14.759], [7.692, 5.151, 16.669], [4.292, 3.501, 15.056], [3.5, 9.685, 12.67], [8.152, 1.821, 13.443], [2.851, 0.595, 16.76], [0.854, 8.268, 14.656], [5.378, 5.82, 14.516], [6.083, 0.147, 19.128], [5.86, 6.717, 16.938], [0.924, 1.338, 17.225], [9.411, 0.957, 16.656], [5.896, 3.06, 17.554], [1.644, 7.596, 12.624], [2.6, 5.308, 11.865], [7.781, 5.921, 13.693], [5.137, 9.829, 14.138], [4.081, 7.103, 12.542], [2.754, 5.433, 14.135], [1.761, 0.053, 14.834], [4.126, 7.616, 20.708]]}, "run_times": ["melt and quench of 2 cells with the learned potential PET-MAD, 64 runs (174 atoms): 2,757 to 5,370 s each on 4 vCPUs (AMD EPYC, Intel Xeon).", "r²SCAN relaxation, 128 runs (174 atoms): 119 to 1,285 s each on 16 vCPUs (AMD EPYC, Intel Xeon).", "HSE06 single point, 3 runs (174 atoms): 583 to 1,109 s each on 16 vCPUs (AMD EPYC, Intel Xeon)."]}